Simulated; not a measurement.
{"subject": "Segregation of O as an interstitial to the coincidence interface of B20 CoSi(001) with N-terminated TiN(111)", "series": ["Guests as interstitials at the coincidence interface of B20 CoSi(001) with N-terminated TiN(111), in which the guest changes", "O as an interstitial at the interfaces of CoSi (B20), in which the other material or the faces that meet changes"], "method": "Plane-wave PAW r²SCAN, at a cutoff of 540 eV, with no spin–orbit coupling, zero-point energy or entropy. The periodic cell has 249 sites and one guest for every 1.15 nm² of the interface, 8.8 Å from its images. Its size is fixed, and its second interface, whose atoms are held, is 13.5 Å away across the CoSi. The learned potential PET-MAD proposed forms at the interface from 66 starts. r²SCAN relaxed 6 of those forms, mostly the likeliest to be lowest. The perfect crystal, in a cell of 128 sites, was searched likewise. Throughout, the perfect crystal included, the guest is an added atom. It may prefer another sort of site, which isn't compared here. A guest beside a vacancy wasn't tried, and a large one may lie lower there. Nor was it tried on the sites of the TiN or inside that, where it may lie lower. Relaxations ran to 0.015 eV/Å, looser than the program's default, on 3 k-points with a Gaussian smearing of 0.25 eV. Each energy is a single point on 24 k-points, at a smearing of 0.15 eV, with a search for lower electronic states, extrapolated to no smearing. In those the program solves a few k-points and interpolates to the rest, which isn't its default, and the search's trials take a coarser mesh. The other cells' meshes are about as dense. The other methods are such single points on r²SCAN's lowest structures, scaled to their own volume of CoSi: PBEsol (510 eV, lengths × 1.0007) and RPBE (510 eV, lengths × 1.0174). Neighbours are an element's atoms up to 1.25 times as far as its nearest. A segregation energy is a form's energy less that of the guest's lowest form in the perfect crystal, so a negative one means that the interface binds it. Whether the guest would dissolve or precipitate isn't tested.", "known_errors": "In our tests on 6 cases at interfaces, twice the area moved the lowest segregation energy by 0.04 eV on average (8% of the mean size, and at most 0.11 eV), and the change in the work of separation by 0.07 eV on average (8% of the mean size, and at most 0.18 eV). Harder searches on other potentials found a form over 0.05 eV lower, in the bulk or at the interface, in none of 20 random cases, and on the faces in 4 of 20. None of those tests had a compound wire or SiO2. An added guest in a conducting compound has many forms. ", "lab_check": "Too few measurements could be compared to pass or fail our segregation energies at interfaces. Against the only one, a loosely measured enthalpy at Al's interface with Al₂O₃, r²SCAN bound the guest too weakly, by 57% of the measured size.", "clean_interface": {"method": "r²SCAN", "surface_cells_of_wire_and_partner": [6, 15], "angle_between_their_shortest_lattice_vectors_deg": 0.0, "wire_strain_percent": 0, "partner_principal_strains_percent": [1.5, -2.4], "wire_thickness_A": 13.5, "partner_thickness_A": 8.8, "wire_atoms_in_a_full_layer": 24, "wire_atoms_added_at_the_interface": 0, "wires_outer_layers": [{"atoms": 24, "spacing_from_the_partners_first_layer_A": 2.03}], "pairs_across_the_interface": {"Co-N": {"shortest_A": 1.83, "within_2.36_A": {"pairs_per_nm2": 7.8, "mean_A": 1.98}}, "Co-Ti": {"shortest_A": 2.67, "within_3.43_A": {"pairs_per_nm2": 9.5, "mean_A": 3.05}}, "Si-N": {"shortest_A": 1.73, "within_2.18_A": {"pairs_per_nm2": 6.9, "mean_A": 1.8}}, "Si-Ti": {"shortest_A": 2.82, "within_3.25_A": {"pairs_per_nm2": 9.5, "mean_A": 3.06}}}, "work_of_separation_J_m2": 1.67, "work_of_adhesion_against_a_perfect_face_J_m2": 1.67, "work_of_parting_one_layer_within_the_wire_J_m2": 3.31, "doubts": ["Some of these results are doubtful; see the notes after them."], "found_by": "learned potentials' searches over translations and the number of the wire's formula units, with the lowest forms relaxed in r²SCAN. The orientation and termination were chosen, and the interface was kept sharp.", "notes_on_the_results": {"doubts": ["It has an electronic state 0.53 eV a cell below the one in which it was relaxed."]}}, "doubts": ["Some of these results are doubtful; see the notes after them."], "in_the_perfect_crystal": [{"form": "interstitial", "r²SCAN": {"nearest_site_of_the_clean_cell_A": 1.38, "guest_to_neighbours_A": {"Si": [1.7, 1.72], "Co": [1.83, 1.87]}, "guest_Voronoi_volume_A3": 7.9, "largest_move_of_the_host_A": 0.35, "guest_Bader_charge_e": -1.62}}], "at_the_interface": [{"form": "interstitial, 1.1 Å from the plane", "such_places_per_nm2": 0.87, "r²SCAN": {"nearest_site_of_the_clean_cell_A": 1.38, "guest_to_neighbours_A": {"Si": [1.68, 1.7], "Co": [1.96]}, "guest_Voronoi_volume_A3": 10.0, "largest_move_of_the_host_A": 0.43, "guest_Bader_charge_e": -1.66, "segregation_energy_eV": -3.32}}, {"form": "interstitial, 1.3 Å from the plane", "such_places_per_nm2": 0.87, "r²SCAN": {"nearest_site_of_the_clean_cell_A": 1.53, "guest_to_neighbours_A": {"Si": [1.74, 1.75], "Co": [2.03, 2.06]}, "guest_Voronoi_volume_A3": 9.7, "largest_move_of_the_host_A": 0.43, "guest_Bader_charge_e": -1.62, "segregation_energy_eV": -3.24}}, {"form": "interstitial, 1.0 Å from the plane", "such_places_per_nm2": 0.87, "r²SCAN": {"nearest_site_of_the_clean_cell_A": 1.37, "guest_to_neighbours_A": {"Si": [1.66, 1.66], "Co": [1.94]}, "guest_Voronoi_volume_A3": 9.6, "largest_move_of_the_host_A": 0.46, "guest_Bader_charge_e": -1.65, "segregation_energy_eV": -2.99}}, {"form": "interstitial, 1.0 Å from the plane", "such_places_per_nm2": 0.87, "r²SCAN": {"nearest_site_of_the_clean_cell_A": 1.37, "guest_to_neighbours_A": {"Si": [1.67, 1.71], "Co": [1.81]}, "guest_Voronoi_volume_A3": 9.6, "largest_move_of_the_host_A": 0.46, "guest_Bader_charge_e": -1.62, "segregation_energy_eV": -2.6}}, {"form": "interstitial, 1.4 Å from the plane", "such_places_per_nm2": 0.87, "r²SCAN": {"nearest_site_of_the_clean_cell_A": 1.46, "guest_to_neighbours_A": {"Si": [1.72, 1.81], "Co": [1.92, 2.03]}, "guest_Voronoi_volume_A3": 9.9, "largest_move_of_the_host_A": 0.52, "guest_Bader_charge_e": -1.6, "segregation_energy_eV": -2.53}}, {"form": "interstitial, 1.0 Å from the plane", "such_places_per_nm2": 0.87, "r²SCAN": {"nearest_site_of_the_clean_cell_A": 0.74, "guest_to_neighbours_A": {"Si": [1.71, 1.72], "Co": [1.94], "N": [2.2]}, "guest_Voronoi_volume_A3": 9.7, "largest_move_of_the_host_A": 1.02, "guest_Bader_charge_e": -1.59, "segregation_energy_eV": -2.25}}], "lowest_form": {"segregation_energy_eV": {"r²SCAN": -3.32, "PBEsol": -2.96, "RPBE": -3.05}, "agreement": "The methods agree on the sign. In r²SCAN, PBEsol and RPBE the interface binds the guest. They span 0.36 eV, or 11% of the largest."}, "cohesion": {"method": "The cell is parted between its two materials by 13 Å of vacuum, with a dipole correction, and relaxed. The change in the work of separation is the guest's energy on the faces less that in its lowest form at the interface (Rice and Wang's measure), so a positive one strengthens it and a negative one embrittles it. This is ideal brittle parting, with no plasticity, and it matters only as far as the guest gathers there. r²SCAN relaxed 6 forms on the faces, all but one from the potential. The two materials stay joined at the cell's second interface.", "lab_check": "This sort missed its lab check, of the sign of a guest's effect on adhesion. With the guest in the lowest form that counted on either face, r²SCAN (in some cases r²SCAN+rVV10) had the right sign in 12 of 13 cases where it lowers a measured adhesion, and in 6 of 11 where it raises one (3 of 11 before we found values on oxides' faces unsound, and stopped counting them). With the guest kept on the wire's face those were 9 of 13 and 9 of 11. Most of the measurements are loose, and a bare face can be far more reactive than a real one.", "doubts": ["Some of these results are doubtful; see the notes after them."], "with_the_guest_on_the_face_of_the_wire": {"form": "added, 1.0 Å beyond the outermost plane of the face of CoSi", "r²SCAN": {"guest_to_neighbours_A": {"Si": [1.73, 1.82], "Co": [2.0]}, "largest_move_of_the_host_A": 0.33, "guest_Bader_charge_e": -1.57, "change_in_work_function_eV": 0.1, "segregation_energy_eV": -4.05}, "change_in_work_of_separation_eV_per_guest": {"r²SCAN": -0.73, "PBEsol": -1.05, "RPBE": -0.9}, "at_this_coverage": {"r²SCAN": {"J_m2": -0.1, "percent_of_the_clean_work": -6.1}}, "agreement": "The methods agree on the sign. In r²SCAN, PBEsol and RPBE it lowers the work of separation of the interface. They span 0.32 eV, or 30% of the largest."}, "with_the_guest_on_the_face_of_the_other_material": {"form": "added, on an atom of Ti that has come out through the N layer of the face of TiN", "r²SCAN": {"guest_to_neighbours_A": {"Ti": [1.62]}, "largest_move_of_the_host_A": 1.78, "guest_Bader_charge_e": -0.86, "change_in_work_function_eV": 0.72, "segregation_energy_eV": -1.94}, "change_in_work_of_separation_eV_per_guest": {"r²SCAN": 1.38, "PBEsol": 1.57, "RPBE": 0.67}, "at_this_coverage": {"r²SCAN": {"J_m2": 0.19, "percent_of_the_clean_work": 11.5}}, "agreement": "The methods agree on the sign. In r²SCAN, PBEsol and RPBE it raises the work of this parting, which isn't the easiest. They span 0.90 eV, or 57% of the largest."}, "notes_on_the_results": {"doubts": ["In r²SCAN and RPBE, on the faces, the cell without the guest is magnetic, which may be an artefact."]}}, "structure": {"about": "The lowest form at the interface, relaxed in r²SCAN, in Å, from the guest outwards. The interface is normal to z.", "cell": [[8.764, 0.0, 0.0], [-4.382, 13.147, 0.0], [0.747, -0.185, 22.295]], "atoms": "O 0.00 0.00 0.00; Si -0.44 -1.59 0.29; Si 1.39 0.93 0.32; Co -1.66 1.06 0.02; N -1.48 0.91 1.96; N 1.41 0.89 2.03; N -0.03 -1.77 1.96; Co 2.16 -1.55 0.22; Si 1.83 -0.41 -2.04; Co 1.00 1.96 -1.89; Co -0.24 -0.29 -2.98; Si -2.40 -0.36 -1.89; Co -2.71 -1.52 0.19; Si -0.34 3.26 0.14; Co 1.04 -2.51 -2.00; Ti -1.52 -0.79 2.93; Si -1.12 1.81 -2.66; Co 3.16 0.93 -0.92; Ti 1.44 -0.88 3.01; Ti -0.05 1.76 3.08; Co -1.08 -3.45 -0.78; Si 1.17 -3.60 0.14; Co 2.05 3.22 0.19; N 2.87 -1.67 1.94; Si -3.80 0.79 0.34; Si -1.08 -2.49 -2.83; N -0.07 3.42 1.92; N -2.96 -1.72 2.01; Co -2.68 3.30 0.19; Co -3.33 1.86 -1.90; N -0.04 0.00 4.29; Si 4.05 -1.22 -0.78; Si 1.08 1.06 -4.19; Ti -2.90 1.83 2.92; Ti 2.91 1.81 2.98; Ti -0.09 -3.55 2.94; Co -3.34 -2.55 -2.05; Si 3.28 1.87 -2.90; Co 1.95 -1.22 -4.19; Co 3.22 -3.51 -0.92; Si 1.86 4.02 -2.05; N -4.39 0.88 1.97; N 2.88 3.45 1.93; N 1.42 -4.38 1.75; Co -2.43 -1.21 -4.16; N -2.97 3.54 1.99; Co -0.24 4.07 -2.94; N -1.56 -4.45 1.86; Si 3.29 -2.55 -2.93; Si -2.44 4.03 -2.00; Co 4.19 -0.29 -2.93; N 2.89 0.02 4.28; N 1.41 -2.63 4.22; N -2.94 0.03 4.28; Si -0.30 -1.17 -5.05; N 1.44 2.65 4.25; N -1.47 -2.62 4.25; N -1.50 2.64 4.27; Co -1.17 0.99 -5.09; Ti 2.91 -3.41 2.89; Ti 4.35 -0.86 3.00; Si -3.27 1.03 -4.19; Ti 1.44 4.37 2.86; Ti -2.92 -3.44 3.04; Si 1.15 5.37 0.12; Co -1.13 5.35 -0.64; Si 1.08 -3.36 -4.25; Ti -1.50 4.51 2.82; Co -0.22 -4.68 -2.94; Si 1.89 -4.80 -2.09; Si -0.25 -5.56 -0.72; Co 1.94 3.18 -4.21; Si -2.47 -4.73 -2.04; Ti -0.04 -1.74 5.47; Co -2.42 3.14 -4.16; Ti -1.50 0.87 5.49; Ti 1.44 0.88 5.52; Si -4.71 3.29 -0.72; Si -0.30 3.20 -5.05; Co -2.27 -5.55 0.29; Co 3.22 0.98 -5.09; Co 1.99 -5.76 0.31; Co -1.16 -3.41 -5.10; Si -3.28 -3.36 -4.24; Si 5.18 -3.65 0.32; N 4.41 -4.20 1.89; Ti 2.87 -1.75 5.47; Ti -2.93 -1.72 5.46; Ti -0.01 3.56 5.41; Si -3.65 5.43 0.27; N 1.38 6.17 1.70; N 4.34 -2.60 4.24; Si 4.10 -1.16 -5.05; N -1.51 6.23 1.80; Si 1.89 -0.33 -6.39; N -4.41 2.62 4.27; Co 1.03 6.30 -2.00; N -0.04 5.29 4.14; N -0.05 -5.28 4.17; Co 1.03 1.90 -6.37; Co -4.59 4.07 -2.95; Si -2.48 -0.36 -6.38; Si -1.11 6.17 -2.85; N 0.00 1.77 6.67; Ti -1.47 -6.14 2.80; Ti -4.43 4.37 3.01; Ti 1.42 -6.11 2.90; Co 1.02 -2.50 -6.36; N 1.43 -0.89 6.73; N -1.50 -0.84 6.72; Co 3.22 -3.42 -5.11; Si 4.07 -5.58 -0.73; Si 1.08 5.40 -4.25; Co 4.17 -4.72 -2.97; Ti 1.44 -4.36 5.38; Ti -4.41 0.88 5.50; Ti 2.87 3.49 5.49; Ti -2.95 3.53 5.43; Ti -1.49 -4.41 5.45; Co -0.25 -0.28 -7.25; N 2.89 -5.21 4.15; Co 1.95 -5.63 -4.22; Co -3.32 6.24 -2.02; N -2.94 5.28 4.20; Co -2.44 -5.60 -4.21; Co -3.35 1.89 -6.35; Co -1.15 5.34 -5.12; N -0.04 -3.50 6.66; N -2.96 1.77 6.69; Si -0.29 -5.56 -5.08; Si -1.11 1.86 -7.22; N 2.89 1.75 6.74; Si -4.67 3.21 -5.06; Si -3.28 5.38 -4.25; Co -3.35 -2.50 -6.37; N -4.37 6.00 1.85; Si -1.11 -2.55 -7.22; Co -5.57 5.41 -0.93; Si 1.88 4.05 -6.46; Si -2.48 4.03 -6.42; Ti -0.02 -0.02 7.98; Ti 4.32 -6.05 2.89; N 4.36 -0.84 6.69; N 2.87 -3.52 6.63; N -2.93 -3.49 6.63; N 1.43 4.40 6.62; N -1.48 4.44 6.63; Si 3.26 1.85 -7.24; Ti 4.34 -4.35 5.40; Si 1.90 -4.75 -6.43; Ti 1.42 6.17 5.36; Ti -1.48 6.15 5.40; Si 3.28 -2.55 -7.22; Co 4.13 -0.30 -7.25; Si -2.49 -4.75 -6.44; Co -0.24 4.10 -7.33; Ti -1.48 2.68 7.84; Ti 2.87 -0.05 7.98; Ti 1.46 -2.69 7.94; Ti -1.57 -2.57 7.97; Ti -2.92 0.05 8.06; Si 4.09 -5.58 -5.08; Ti 1.46 2.54 8.10; Co -0.26 -4.71 -7.29; Si 1.06 1.06 -8.62; Co 1.96 -1.20 -8.49; Si -5.46 6.24 -2.95; N 5.82 -5.27 4.18; Co -2.43 -1.23 -8.52; N -5.90 5.26 4.19; Co 1.02 6.25 -6.40; N -4.40 4.39 6.65; N -1.50 -6.12 6.61; N 1.42 -6.12 6.62; Si -3.29 1.00 -8.52; N -1.42 1.05 9.02; Si 1.08 -3.37 -8.53; N 1.43 0.82 9.10; Co -5.54 5.35 -5.12; N -0.04 -1.74 9.13; Ti -4.41 6.15 5.40; Co 1.94 3.17 -8.57; Ti 4.37 -2.66 7.81; Co -2.43 3.17 -8.53; Si -0.32 -1.12 -9.37; Ti -4.39 2.68 7.99; Ti 0.03 5.22 7.94; Ti -0.01 -5.23 7.95; N -0.03 3.52 8.88; Co -3.37 6.25 -6.40; Co -4.65 4.09 -7.30; Co -1.15 1.00 -9.45; Co 4.15 -4.71 -7.31; Si -1.09 6.21 -7.29; N -3.01 -1.66 9.01; N 2.96 -1.91 8.98; Si -3.29 -3.41 -8.63; Ti 2.89 -5.23 7.89; Ti -2.91 5.25 7.98; N 4.36 -6.12 6.59; Si -0.28 3.21 -9.48; Co 3.21 0.93 -9.46; N -2.91 3.56 8.93; N -1.52 -4.34 8.93; N 1.41 -4.41 8.96; Co -1.19 -3.41 -9.46; N 4.31 0.86 9.16; N 2.92 3.64 9.03; Si 4.09 -1.18 -9.42; Si 1.03 5.41 -8.81; Co 1.98 -5.61 -8.54; Co 3.22 -3.37 -9.41; Co -2.45 -5.65 -8.55; Co 0.53 -0.37 10.56; Si -3.30 5.38 -8.60; Si -0.72 1.63 10.59; N 4.34 -4.37 8.86; Co 1.00 -2.43 -10.53; Si 1.86 -0.35 -10.71; Si -0.37 -5.51 -9.45; N 1.48 6.13 8.96; N -1.41 6.17 8.96; Si -2.46 -0.36 -10.73; Si -0.32 -2.53 10.72; Si -5.52 6.20 -7.28; Co 1.04 1.88 -10.84; Co -1.16 5.41 -9.58; Si -4.74 3.26 -9.45; Ti -5.90 5.28 7.81; Ti 5.79 -5.30 7.98; Co -3.41 1.85 -10.52; Co -3.74 -0.56 10.56; Co 0.25 3.78 10.66; Co -3.31 -2.47 -10.68; Si 3.72 -2.48 10.55; Si 4.06 1.66 10.73; Co 0.57 -4.63 10.70; N -4.45 6.14 8.89; Si 2.56 3.83 10.81; Si -2.56 3.98 -10.76; Si 4.16 -5.53 -9.55; Si -1.81 -4.67 10.67; Co -3.80 3.79 10.56; Si 1.84 -4.69 -10.72; Si -0.69 6.27 10.57; Co -5.71 5.30 -9.79; Co 4.63 -4.60 10.68; Co 1.64 6.19 10.95; Co -3.44 6.30 -10.59; Si -4.68 6.33 10.59"}, "notes_on_the_results": {"doubts": ["r²SCAN gives CoSi moments here that are probably that functional's error, and which have moved its values at such interfaces by up to about 30%. So the other methods are the better guide.", "In r²SCAN, in the perfect crystal, the final single point has forces of up to 0.46 eV/Å, so the form may lie somewhat lower.", "In r²SCAN, at the interface, the final single point has forces of up to 0.45 eV/Å, so the form may lie somewhat lower.", "In r²SCAN and RPBE, at the interface, the cell without the guest is magnetic, which may be an artefact."]}, "run_times": ["relaxations with the learned potential PET-MAD, which propose the guest's sites, 4 runs (128 to 249 atoms): 396 to 1,179 s each on 16 vCPUs (AMD EPYC).", "r²SCAN relaxation, 2 runs (128 to 129 atoms): 108 to 183 s each on 8 vCPUs (AMD EPYC).", "r²SCAN single point, with a search for lower electronic states, in the DFT code, 11 runs (128 to 250 atoms): 33 to 578 s each on one H200.", "PBEsol stresses of the perfect crystal, for its lattice, in the DFT code (8 atoms): 11 s on 16 vCPUs (AMD EPYC).", "PBEsol single point, with a search for lower electronic states, in the DFT code, 6 runs (128 to 250 atoms): 22 to 94 s each on one H200.", "RPBE stresses of the perfect crystal, for its lattice, in the DFT code (8 atoms): 11 s on 16 vCPUs (AMD EPYC).", "RPBE single point, with a search for lower electronic states, in the DFT code, 4 runs (128 to 250 atoms): 27 to 136 s each on one H100.", "r²SCAN relaxation, 13 runs (249 to 250 atoms): 14 to 73 s each on one H200.", "r²SCAN relaxation, 5 runs (249 to 250 atoms): 22 to 79 s each on one H100.", "r²SCAN single point, with a search for lower electronic states, in the DFT code, 4 runs (249 to 250 atoms): 81 to 172 s each on one H100.", "RPBE single point, with a search for lower electronic states, in the DFT code, 4 runs (249 to 250 atoms): 106 to 185 s each on one H200.", "r²SCAN relaxation, 4 runs (250 atoms): 1,075 to 1,348 s each on 32 vCPUs (AMD EPYC, Intel Xeon).", "PBEsol single point, with a search for lower electronic states, in the DFT code, 2 runs (249 to 250 atoms): 78 to 81 s each on one H100.", "PBEsol single point, with a search for lower electronic states, in the DFT code, in which at least one calculation stopped for want of memory: 766 s on 60 vCPUs (Intel Xeon)."]}